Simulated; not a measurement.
{"formula": "ZnC2O4", "space_group": "P2_1/c", "property": "Bader charges", "method": {"name": "r²SCAN, with Bader's analysis of the density", "program": "our DFT code", "known_error": "In our tests on over 100 crystals, our DFT code's and VASP's mean charges of an element differed by 0.01 e in the median, and by about 0.3 e at most, in perchlorates, where our DFT code's match a calculation with all the electrons."}, "notes": ["A Bader charge is not an oxidation state: in a salt it's usually smaller, and in an alloy it also counts how the atoms share the space.", "Our own script averages the atoms' charges, and gives any maximum of the density on a bond between two like atoms of a non-metal or metalloid to those atoms.", "The remaining notes are on the crystal's structure and ground state.", "The gap in r²SCAN is typically 20 to 30% too narrow, by our tests."], "values": {"mean_charges_e": {"Zn": 1.43, "C": 1.78, "O": -1.25}, "mean_basin_volumes_Å3": {"Zn": 9.4, "C": 3.8, "O": 13.9}}, "structure": {"cell": {"a": 5.331, "b": 5.118, "c": 6.132, "beta": 119.68}, "sites": [["Zn", "2a", 0, 0, 0], ["C", "4e", 0.4554, 0.1182, 0.9101], ["O", "4e", 0.2015, 0.2029, 0.8223], ["O", "4e", 0.3574, 0.7099, 0.6351]], "relaxed_in": "r²SCAN", "starting_structure": "a calculated one from the Materials Project"}, "ground_state": {"method": "r²SCAN", "program": "our DFT code", "energy_above_hull_meV_per_atom": 81, "magnetic_order": "none"}, "run_times": {"this_property": ["Our DFT code, r²SCAN single point with Bader charges (14 atoms, 294 k-points): 7 s on 16 vCPUs (AMD EPYC)."]}}